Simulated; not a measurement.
{"formula": "Ca2FeSbO6", "space_group": "I4/m", "property": "altermagnetism and spin splitting", "method": {"name": "r²SCAN+U (U = 2.5 eV on Fe)", "program": "dft", "known_error": "Its classing of a given order agreed with a second analysis for all 137 antiferromagnets in our tests, so it is as sure as the calculated order and structure."}, "notes": ["These values belong to the calculated collinear order, which may well not be the real one, and another order would have others.", "The values leave out spin–orbit coupling.", "The remaining notes are on the crystal's structure and ground state.", "In our tests on oxides, the gap in r²SCAN with a U missed measured ones by 0.5 eV on average, and was about as often too wide as too narrow.", "r²SCAN+U can choose the wrong magnetic order, or give one to a crystal that really has none."], "caution": "The crystal's structure or ground state is in some doubt; see the notes after the results.", "values": {"is_altermagnet": false, "largest_spin_moment_within_a_sphere_μB": 4.0}, "structure": {"cell": {"a": 5.449, "c": 7.911}, "sites": [["Ca", "4d", 0, 0.5, 0.25], ["Fe", "2a", 0, 0, 0], ["Sb", "2b", 0, 0, 0.5], ["O", "4e", 0, 0, 0.2513], ["O", "8h", 0.1877, 0.3172, 0]], "relaxed_in": "r²SCAN+U (U = 2.5 eV on Fe)", "starting_structure": "a calculated one from the Alexandria database"}, "ground_state": {"method": "r²SCAN+U", "program": "dft", "energy_above_hull_meV_per_atom": 38, "magnetic_order": "antiferromagnetic"}, "notes_on_the_results": {"notes": ["In the calculated order, spins are parallel out to 5.45 Å, and opposed in all of the Fe–Fe pairs at 5.52 Å and in none at 7.71 Å. The real crystal's pattern can be another.", "It isn't an altermagnet, since a translation takes one spin's atoms to the other's, which makes the two spins' bands the same at every k-point. None of the orders that were searched is one.", "The remaining notes are on the crystal's structure and ground state.", "The crystal lies 38 meV per atom above another structure of this formula, one from the Materials Project in space group P2_1/c."]}}